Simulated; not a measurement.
{"formula": "CaBiFeO5", "space_group": "P2_1/c", "property": "orbital make-up of the electronic states", "method": {"name": "r²SCAN+U (U = 2.5 eV on Fe), with Löwdin's projections of the states", "program": "our DFT code", "known_error": "In our tests on eleven compounds of Cr to Ni, VASP's U, which acts on other orbitals than our DFT code's, gave the d states 1 to 9 points more of the valence edge, in one made the lowest empty state another band's, and moved the d states' centre up by up to 0.4 eV and the anion's p down by up to 0.6 in the five where those were compared, while another choice of orbitals often changes a share by 10 to 60% of itself."}, "notes": ["Our DFT code projects the states on free atoms' orbitals, made orthogonal by Löwdin's method, and our own script averages over energy, so counts and shares are approximate.", "A shell's centre is the mean energy of the middle 80% of its filled states, over all its element's atoms, and its marks are the means around their 10% and 90% points. Its count includes its share of the bonds, so a formally empty shell has one too.", "What a shell has below the lowest energy that is counted, as in the 2s bands of N, O and F, is left out, so its count can be short.", "Energies are from the valence-band top, and states are counted down to −12 eV, or −17 for Bi 6s. A shell may have gaps between its marks, so its centre is a mean and needn't be a level. Weight in a distant band can pull a mark far out, and the centre too.", "The U lowers the filled states of the shell that it acts on and raises the empty ones, so these figures depend on its size.", "The shares of the highest filled and the lowest empty state are means over any states that are degenerate with them. Those within 0.3 eV can differ, since a flatter band nearby can outweigh that state.", "The rest of the states lies in shells that aren't named, such as most elements' outer s, or in no orbital, as between the atoms. Most metals' empty p shells aren't projected on, so their neighbours' counts and shares take in part of that weight.", "The empty d shell of Ca is projected on for the shares, and not for the counts.", "The d shell of Ca is wide enough to take in part of the neighbours' states, so its weight in the filled states can be too high.", "These states are calculated without spin–orbit coupling, which would split Bi 6p.", "The remaining notes are on the crystal's structure and ground state.", "In our tests on oxides, the gap in r²SCAN with a U missed measured ones by 0.5 eV on average, and was about as often too wide as too narrow.", "r²SCAN+U can choose the wrong magnetic order, or give one to a crystal that really has none."], "structure": {"cell": {"a": 5.834, "b": 10.418, "c": 8.444, "beta": 106.97}, "sites": [["Ca", "4e", 0.0298, 0.0985, 0.178], ["Bi", "4e", 0.4855, 0.0986, 0.8436], ["Fe", "4e", 0.3883, 0.6181, 0.0605], ["O", "4e", 0.2284, 0.5207, 0.1863], ["O", "4e", 0.2283, 0.7191, 0.5247], ["O", "4e", 0.2858, 0.0449, 0.0136], ["O", "4e", 0.3341, 0.222, 0.3147], ["O", "4e", 0.3492, 0.5469, 0.8448]], "relaxed_in": "r²SCAN+U (U = 2.5 eV on Fe)", "starting_structure": "a calculated one from the Materials Project"}, "values": {"filled_shells": {"Bi 6s": {"electrons_per_atom": 1.0, "centre_eV": -9.04, "lower_mark_eV": -9.5, "upper_mark_eV": -7.8}, "Bi 6p": {"electrons_per_atom": 1.1, "centre_eV": -4.12, "lower_mark_eV": -5.5, "upper_mark_eV": -2.8}, "Fe 3d": {"electrons_per_atom": 5.7, "centre_eV": -5.36, "lower_mark_eV": -6.4, "upper_mark_eV": -1.6}, "O 2p": {"electrons_per_atom": 5.1, "centre_eV": -2.29, "lower_mark_eV": -4.9, "upper_mark_eV": -0.9}}, "shares_within_0.3_eV_of_the_valence_band_top_percent": {"O 2p": 79, "Fe 3d": 16, "Ca 3d": 1, "Bi 6p": 1, "the rest": 3}, "shares_within_0.3_eV_of_the_conduction_band_bottom_percent": {"O 2p": 43, "Bi 6s": 22, "Fe 3d": 12, "Ca 3d": 1, "the rest": 22}, "shares_of_the_highest_filled_state_percent": {"O 2p": 80, "Fe 3d": 16, "Ca 3d": 1, "the rest": 2}, "shares_of_the_lowest_empty_state_percent": {"O 2p": 40, "Bi 6s": 21, "Fe 3d": 9, "Ca 3d": 1, "the rest": 30}}, "ground_state": {"method": "r²SCAN+U", "program": "our DFT code", "energy_above_hull_meV_per_atom": 91, "magnetic_order": "antiferromagnetic"}, "run_times": {"this_property": ["Our DFT code, r²SCAN+U single point with density of states, 2 runs (32 atoms, 45 k-points, 420-point k-mesh for the density of states, spin-polarised): 4.7 to 4.8 min each on 16 vCPUs (AMD EPYC).", "Of these, the runs added for the analysis of the shells (methods run: r²SCAN+U) used 77 vCPU-minutes.", "Of these, the runs added for the analysis of the band edges (methods run: r²SCAN+U) used 75 vCPU-minutes.", "A calculation may also rest on runs that weren't added for it."]}}